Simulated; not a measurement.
{"formula": "Cu2ZnGeS4", "space_group": "I-42m", "property": "point defect", "of": {"defect": "S vacancy"}, "method": {"name": "DD-RSH-CAM supercell at one k-point, with the atoms held where r²SCAN left them after a search in PBEsol, and corrected for its size", "program": "VASP 6.6.1, with our DFT code for the band gap and the permittivities, and pydefect 0.10.1 for the correction", "known_error": "Seven anion vacancies' levels were 0.2 eV from measured ones on average."}, "notes": ["Charges from +2 to −4 were calculated, in a supercell of 48 atoms whose images lie 9.9 Å apart. There, at one mean-value k-point, away from Γ, VASP relaxed 19 defect structures with PBEsol, and then, with r²SCAN, the best at each charge that the defect held. A relaxation stops, often at its first step in the second functional, once it is predicted to gain under 4 meV more in the first or 8 meV in the second, and that gain is counted. One that runs out of steps may have up to 50 meV left. The size correction (after Kumagai and Oba) uses a static permittivity of 10.0 to 10.7 by axis.", "The remaining notes are on the crystal's structure and ground state.", "r²SCAN puts Cu's and Ag's filled d levels too high, so such a compound's gap is typically 0.6 to 1.1 eV too narrow, and can close."], "caution": "Some of these results are doubtful; see the notes after them.", "values": {"host_band_gap_eV": 2.14, "stable_charges": [0, -2], "transition_levels": [{"charges": "0/-2", "above_valence_band_eV": 2.07, "below_conduction_band_eV": 0.07}]}, "structure": {"cell": {"a": 5.28, "c": 10.626}, "sites": [["Cu", "4d", 0, 0.5, 0.25], ["Zn", "2a", 0, 0, 0], ["Ge", "2b", 0, 0, 0.5], ["S", "8i", 0.2422, 0.2422, 0.373]], "relaxed_in": "r²SCAN", "starting_structure": "a calculated one from the Materials Project"}, "ground_state": {"method": "r²SCAN", "program": "our DFT code", "energy_above_hull_meV_per_atom": 0, "magnetic_order": "none"}, "notes_on_the_results": {"notes": ["VASP then ran DD-RSH-CAM on five of the defect's structures and on the perfect cell, with the atoms held. Those are the states that were stable in r²SCAN or might become so, and the hybrid hasn't tested any other charge. The valence-band top is the perfect cell's highest level, moved by r²SCAN's step from its k-point to the true top, and the gap of 2.1 eV is DD-RSH-CAM's by our DFT code. DD-RSH-CAM's share of exact exchange falls from 100% at short range to 12% at long range, which is the inverse of the crystal's electronic permittivity, and is half way between at 0.4 Å. In our tests DD-RSH-CAM gives Cu₂O its measured gap, but makes those of CuCl, CuBr and CuI 0.5 to 0.8 eV too wide.", "As the Fermi level rises through the gap, the defect's charge goes from 0 to −2. (0/−2) lies 2.07 eV above the valence-band top and 0.07 eV below the conduction-band bottom. It takes more than one electron at once (negative U), and there the charge −1 lies 0.51 eV higher. No positive state was found to be stable in the gap.", "Counting from the valence-band top, the study from r²SCAN's energies, in HSE06's gap of 1.6 eV, has no level in the gap.", "At a charge of 0, its nearest Ge (at first 2.26 Å away) moves about 0.45 Å inwards, its 2 nearest Cu (at first 2.28 Å away) move about 0.5 Å outwards, and its nearest Zn (at first 2.35 Å away) moves about 0.5 Å outwards. At a charge of −2, its nearest Ge (at first 2.26 Å away) moves about 0.25 Å inwards, its 2 nearest Cu (at first 2.28 Å away) move about 0.5 Å inwards, and its nearest Zn (at first 2.35 Å away) moves about 0.85 Å inwards.", "That near the conduction-band bottom, and at so high a charge, (0/−2) may not lie in the gap at all, given the error of the correction for the cell's size.", "Another form of this crystal is 5 meV per atom lower, so this one may be unstable to a distortion that this supercell can't hold."]}, "run_times": {"this_property": ["Our DFT code, r²SCAN DFPT permittivity and Born charges with their ground state (8 atoms, 245 k-points, 2,400-point non-uniform k-mesh for the field's response in a reduced basis): 5.5 min on 16 vCPUs (AMD EPYC).", "Our DFT code, RPA@r²SCAN dielectric matrix at one q-point with its ground state (8 atoms, 9 k-points, 1,329 empty bands, 150 eV screening cutoff): 45 s on 16 vCPUs (Intel Xeon).", "Our DFT code, DD-RSH-CAM single point (8 atoms, 5×5×5 k-mesh): 35 s on 16 vCPUs (AMD EPYC).", "Our DFT code, DD-RSH-CAM's screened stand-in single point with band energies (8 atoms, 5×5×5 k-mesh, bands at 1 k-point): 50 s on 16 vCPUs (Intel Xeon).", "Our DFT code, r²SCAN single point (8 atoms, 75 k-points): 4 s on 4 vCPUs (AMD EPYC).", "Our DFT code, HSE06 single point with band energies (8 atoms, 5×5×5 k-mesh, bands at 1 k-point): 28 s on 16 vCPUs (AMD EPYC).", "Our DFT code, r²SCAN single point with band energies (8 atoms, 147 k-points, bands at 4 k-points): 6 s on 4 vCPUs (AMD EPYC).", "Our DFT code, r²SCAN DFPT Γ-point phonons, permittivity and Born charges with their ground state (8 atoms, 245 k-points, 2,400-point non-uniform k-mesh for the field's response in a reduced basis): 9.8 min on 16 vCPUs (AMD EPYC).", "pydefect, finite-size charge corrections, 24 runs: 2 to 3 s each on 4 vCPUs (AMD EPYC), summing to 67 s.", "Its runs, timed or not, include those on the perfect crystal, and the semilocal search for the defect's structures."]}}